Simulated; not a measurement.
{"formula": "Au3Sn2", "space_group": "Fdd2", "property": "plasma frequency and Fermi velocity", "method": {"name": "r²SCAN", "program": "The DFT code and BoltzTraP2 26.3.1", "known_error": "In our tests on 28 metals, its plasma frequencies missed the measured ones by 13% in the median and were mostly too high, most of all in the magnets Fe and FeSn, at 1.7 and 2.6 times the measured."}, "notes": ["BoltzTraP2 interpolated the bands from 2970 irreducible k-points. The sums over the Fermi surface are at 300 K, without spin–orbit coupling. The plasma frequency is Drude's, unscreened. All electrons are taken to have one mean free path λ, which isn't calculated. Correlations that make electrons heavier are left out."], "values": {"plasma_frequency_eV": 5.29, "rms_fermi_velocity_1e5_m_per_s": 9.1, "resistivity_times_mean_free_path_1e-16_ohm_m2": 17.2, "lowest_plasma_frequency_eV": 4.75, "highest_plasma_frequency_eV": 6.04, "resistivity_times_mean_free_path_along_best_axis_1e-16_ohm_m2": 14.1, "resistivity_times_mean_free_path_along_worst_axis_1e-16_ohm_m2": 20.5}, "structure": {"cell": {"a": 8.602, "b": 14.182, "c": 6.933}, "sites": [["Au", "8a", 0, 0, 0], ["Au", "16b", 0.0247, 0.1005, 0.3868], ["Sn", "16b", 0.0625, 0.2079, 0.9268]], "relaxed_in": "r²SCAN", "starting_structure": "a calculated one from the Alexandria database"}, "ground_state": {"method": "r²SCAN", "program": "dft", "energy_above_hull_meV_per_atom": 60, "magnetic_order": "none"}, "notes_on_the_results": {"notes": ["The plasma frequency is 6.04 eV along b, 4.99 along a and 4.75 along c, with a root mean square of 5.29. On their own k-mesh, these sums have 0.27 states per eV and atom at the Fermi level.", "The resistivity times λ is 14.1 × 10⁻¹⁶ Ω m² along b, 18.2 along a and 20.5 along c, with a harmonic mean of 17.2."]}, "run_times": {"this_property": ["r²SCAN single point with band energies, 12 runs (10 atoms, 245 k-points): from 25 s (bands at 320 k-points) to 2.0 min (bands at 990 k-points) on 16 vCPUs, summing to 12 min.", "BoltzTraP2, band interpolation and Boltzmann transport, 5 runs (10 atoms, 6 bands): from 14 s (79 irreducible k-points) to 82 s (2,970 irreducible k-points) on 4 vCPUs (AMD EPYC), summing to 2.5 min.", "Together these used 3.5 vCPU-hours."]}}